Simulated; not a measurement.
{"formula": "KPmO2", "space_group": "R-3m", "property": "relaxed structure and formation energy", "method": {"name": "r²SCAN", "program": "our DFT code", "known_error": "On compounds of trivalent lanthanides with 4f in the core in our tests, it missed measured volumes by 1.5% and five formation enthalpies by 0.1 eV per atom on average. Its competing phases and elements may have used any of our builds. Put on one zero, their energies agreed within 0.13 meV per atom in nine of ten, but about one magnetic run in fifty ended in another state."}, "notes": ["A learned potential took the relaxation's first steps, and DFT finished it. No distortion of lower symmetry was looked for, except any that an order of spins or orbitals brings, so the crystal may be unstable against one.", "The hull is built from a list of measured and predicted phases of these elements, in the same method. Most of those were relaxed by a learned potential and then loosely by DFT, which in a few left the potential's cell as it was.", "The density takes Pm's mass number as 145.", "The formation energy is relative to bcc K, double hcp Pm and O₂ molecules.", "Pm is calculated as trivalent, with its 4f electrons held in the core, so their moment and levels are left out. Its PAW file is pslibrary's, regenerated with an added f projector that was set by agreement with VASP.", "Holding 4f in the core leaves false steps in formation energy from one lanthanide to the next. In our tests against measurement, and relative to La₂O₃, the sesquioxides in plain r²SCAN are bound too weakly by 0.4 eV for each Pr, 0.25 for Nd and 0.1 for Sm, and too strongly by up to 0.1 for Tb to Er and 0.2 for Tm. Gd's and Lu's, with 4f in the valence, are 0.15 and 0.2 too weak on that scale. The steps are smaller in alloys. The energy above the hull mostly cancels these steps. A frozen 4f shell overstates the lanthanides' contraction. In our r²SCAN tests against measured cells, insulators' volumes were typically 2% too large with Pr or Nd and 1 to 2% too small with Dy to Tm, against 0.5% too large with Y, La or Lu.", "Promethium has no stable isotope, so this crystal is radioactive.", "The gap in r²SCAN is usually too narrow, but the 4f levels that are left out, above all Pr's and Tb's, can really lie inside a wide gap, and make the real one narrower still."], "caution": "Some of these results are doubtful; see the notes after them.", "values": {"formation_energy_eV_per_atom": -2.874, "energy_above_hull_meV_per_atom": 0, "band_gap_eV": 4.19, "gap_is_direct": false, "least_direct_gap_eV": 4.27, "density_g_per_cm3": 5.16, "volume_Å3_per_atom": 17.39, "magnetic_order_without_4f_moments": "none", "dimensions_of_bonding": 3, "is_polar": false, "nearest_neighbours_Å": {"Pm–O": 2.39, "K–O": 2.83}, "neighbours": {"K": "6 O at 2.83 Å [KO₆ octahedron, angles 79 to 101°]", "Pm": "6 O at 2.39 Å [PmO₆ octahedron, angles 83 to 97°]", "O": "3 Pm at 2.39 Å and 3 K at 2.83 Å"}, "shortest_distances_of_other_pairs_Å": {"K–K": 3.59, "Pm–Pm": 3.59, "K–Pm": 3.74}, "lowest_mixture_of_other_formulas": [{"formula": "Pm2O3", "space_group": "Ia-3", "share_of_atoms": 0.625, "formation_energy_eV_per_atom": -3.675, "structure_is_from": "the Materials Project"}, {"formula": "K2O", "space_group": "Fm-3m", "share_of_atoms": 0.375, "formation_energy_eV_per_atom": -1.167, "structure_is_from": "the Materials Project"}], "energy_above_that_mixture_meV_per_atom": -140}, "structure": {"cell": {"a": 3.59, "c": 18.695}, "sites": [["K", "3a", 0, 0, 0], ["Pm", "3b", 0, 0, 0.5], ["O", "6c", 0, 0, 0.2306]], "relaxed_in": "r²SCAN", "before_relaxation": {"source": "a calculated one from the Alexandria database", "space_group": "R-3m", "cell": {"a": 3.611, "c": 18.906}, "sites": [["K", "3a", 0, 0, 0], ["Pm", "3b", 0, 0, 0.5], ["O", "6c", 0, 0, 0.2299]]}}, "notes_on_the_results": {"notes": ["Through its 6 O, Pm shares edges with 6 Pm. That count leaves out K.", "Learned potentials relaxed some other structures of this formula and put them higher, and DFT didn't calculate them, so one may still be lower. The nearest is in space group P6_3/mmc, and is estimated to lie about 5 meV per atom higher.", "The relaxed crystal is itself among the listed phases, one built by analogy with a form of KSmO₂.", "No moments survive from a start with parallel spins.", "The band gap is indirect, from Γ to the zone-boundary point k = (0, 0.5, 1). The least direct gap lies at the zone-boundary point k = (0, 0.5, 1). Here k is in the reciprocal axes of the conventional cell."]}, "run_times": {"relaxation_and_ground_state": ["The learned potential PET-OMat, first guess at the structure, which DFT may not use (4 atoms): 15 s on 4 vCPUs (AMD EPYC).", "Our DFT code, r²SCAN single point, 2 runs (4 atoms): 11 s (196 k-points, spin-polarised) and 12 s (578 k-points) on 4 vCPUs (Intel Xeon).", "Our DFT code, r²SCAN relaxation (4 atoms, 196 k-points, 5 steps): 10 s on 4 vCPUs (Intel Xeon).", "Our DFT code, r²SCAN single point with band energies, 2 runs (4 atoms, 196 k-points): 7 s (bands at 8 k-points) and 9 s (bands at 99 k-points) on 4 vCPUs (Intel Xeon).", "Together these used 4.3 vCPU-minutes."]}}